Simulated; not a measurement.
{"formula": "C18H15Cl3CoN2", "space_group": "P-1", "property": "relaxed structure and formation energy", "method": {"name": "r²SCAN+rVV10", "program": "dft", "known_error": "On molecular and organic crystals with hydrogen in our tests, none with a Hubbard U, it put 14 formation energies 0.1 eV per atom below their measured enthalpies, and made volumes 5% too small, on average. Its competing phases and elements may have used any of our builds. Put on one zero, their energies agreed within 0.13 meV per atom in nine of ten, but about one magnetic run in fifty ended in another state."}, "notes": ["The hull is built from a list of measured and predicted phases of these elements, in the same method. Most of those were relaxed by a learned potential and then loosely by DFT, which in a few left the potential's cell as it was.", "In our tests the cohesive energies of 22 transition metals missed by 0.4 eV per atom on average, and a compound carries its elements' errors in proportion.", "The formation energy leaves out zero-point energy, which matters with so much hydrogen, and in our tests those of compounds rich in N–H bonds lay 0.06 to 0.19 eV per atom below their measured enthalpies.", "The cohesive energy is relative to free atoms, and not to free molecules.", "An organic compound can lie far above the hull and still keep, since its bonds change only over high barriers.", "The groups are judged by their atoms' distances, and leave out bonds to metals.", "A label such as N1 counts that element's sites, in the structure's order.", "The formation energy is relative to N₂ molecules, H₂ molecules, ferromagnetic fcc Co (lower in r²SCAN+rVV10 than its usual form), graphite and Cl₂ molecules.", "Our list of phases has no other structure of this formula, so none was compared.", "Without a U, the gap in r²SCAN+rVV10 of a compound with moments on an open d shell can be several times too narrow.", "r²SCAN+rVV10 can choose the wrong magnetic order, or give one to a crystal that really has none."], "values": {"formation_energy_eV_per_atom": -0.145, "energy_above_hull_meV_per_atom": 171, "cohesive_energy_eV_per_atom": 5.08, "band_gap_eV": 1.49, "gap_is_direct": false, "least_direct_gap_eV": 1.5, "density_g_per_cm3": 1.71, "volume_Å3_per_atom": 10.56, "magnetic_order": "antiferromagnetic", "kind_of_order_is_decided_in_this_method": true, "net_moment_μB_per_formula_unit": 0.0, "covalent_groups_of_non_metals_per_formula_unit": {"C9H8N": 1, "C9H7N": 1}, "dimensions_of_bonding": 0, "is_polar": false, "nearest_neighbours_Å": {"N–H": 1.02, "H–C": 1.08, "N–C": 1.33, "C–C": 1.37, "N–Co": 2.02, "Co–Cl": 2.23}, "neighbours": {"N1": "1 H at 1.02 Å and 2 C at 1.33 and 1.37 Å (C–N–C 123°)", "N2": "2 C at 1.33 and 1.37 Å (119° apart) and 1 Co at 2.02 Å", "H1": "1 N at 1.02 Å, facing 1 Cl at 2.52 Å (N–H···Cl 126°)", "H2, H3, H4, H5, H6, H7, H8, H9, H10, H11, H12, H13, H14 and H15": "1 C at 1.08 to 1.09 Å", "Co": "1 N at 2.02 Å and 3 Cl (1 at 2.23, 1 at 2.24 and 1 at 2.26 Å) [CoNCl₃ tetrahedron, angles 103 to 118°]", "C1 and C15": "3 C at 1.41 to 1.43 Å", "C2, C4, C5, C6, C7, C9, C10, C11, C13, C14, C16 and C17": "1 H at 1.08 to 1.09 Å and 2 C at 1.37 to 1.41 Å (C–C–C 118 to 121°)", "C3 and C12": "1 N at 1.37 Å and 2 C at 1.40 to 1.43 Å", "C8 and C18": "1 H at 1.08 to 1.09 Å, 1 N at 1.33 Å and 1 C at 1.39 to 1.40 Å (N–C–C 120 to 124°)", "Cl1, Cl2 and Cl3": "1 Co at 2.23 to 2.26 Å"}, "lowest_mixture_of_other_formulas": [{"formula": "C", "share_of_atoms": 0.417}, {"formula": "NH4Cl", "space_group": "P-43m", "share_of_atoms": 0.308, "formation_energy_eV_per_atom": -0.706, "structure_is_from": "the Materials Project"}, {"formula": "CH4", "space_group": "I-43m", "share_of_atoms": 0.224, "formation_energy_eV_per_atom": -0.258, "structure_is_from": "the Materials Project"}, {"formula": "CoCl2", "space_group": "R-3m", "share_of_atoms": 0.038, "formation_energy_eV_per_atom": -1.074, "structure_is_from": "the Materials Project"}, {"formula": "Co", "share_of_atoms": 0.013}], "energy_above_that_mixture_meV_per_atom": 171}, "structure": {"cell": {"a": 8.06, "b": 9.385, "c": 11.631, "alpha": 100.02, "beta": 94.71, "gamma": 106.3}, "sites": [["N", "2i", 0.0492, 0.2598, 0.0653], ["N", "2i", 0.3608, 0.5002, 0.2985], ["H", "2i", -0.0027, 0.3378, 0.0372], ["H", "2i", 0.0159, 0.1309, 0.7445], ["H", "2i", 0.0268, 0.1318, 0.5535], ["H", "2i", 0.0454, 0.4764, 0.3525], ["H", "2i", 0.11, 0.6972, 0.5266], ["H", "2i", 0.2531, -0.0229, 0.1739], ["H", "2i", 0.2725, 0.3463, 0.9948], ["H", "2i", 0.2691, 0.755, 0.8867], ["H", "2i", 0.2582, 0.5792, 0.6937], ["H", "2i", 0.3175, 0.1288, 0.7111], ["H", "2i", 0.329, 0.1342, 0.5167], ["H", "2i", 0.4156, 0.1643, 0.06], ["H", "2i", 0.4403, 0.9433, 0.7793], ["H", "2i", 0.4094, 0.7604, 0.5699], ["H", "2i", 0.4171, 0.4229, 0.7759], ["Co", "2i", 0.2617, 0.6486, 0.231], ["C", "2i", 0.0272, 0.0556, 0.1662], ["C", "2i", 0.0207, 0.3053, 0.4559], ["C", "2i", 0.0476, 0.8389, 0.8743], ["C", "2i", 0.0727, 0.0492, 0.7736], ["C", "2i", 0.0996, 0.2077, 0.5025], ["C", "2i", 0.1067, 0.4022, 0.3893], ["C", "2i", 0.1965, 0.0581, 0.1428], ["C", "2i", 0.2089, 0.2621, 0.0429], ["C", "2i", 0.2162, 0.837, 0.8544], ["C", "2i", 0.2384, 0.0479, 0.7557], ["C", "2i", 0.2654, 0.2088, 0.4826], ["C", "2i", 0.2764, 0.4049, 0.3666], ["C", "2i", 0.2868, 0.1607, 0.0815], ["C", "2i", 0.3094, 0.9414, 0.7958], ["C", "2i", 0.3576, 0.3074, 0.4147], ["C", "2i", 0.3895, 0.589, 0.6743], ["C", "2i", 0.4716, 0.6869, 0.6073], ["C", "2i", 0.4783, 0.4982, 0.7203], ["Cl", "2i", 0.0276, 0.4249, 0.835], ["Cl", "2i", 0.3323, 0.8622, 0.3677], ["Cl", "2i", 0.392, 0.675, 0.0699]], "relaxed_in": "r²SCAN+rVV10", "before_relaxation": {"source": "a measured one from the Crystallography Open Database", "space_group": "P-1", "cell": {"a": 8.239, "b": 9.493, "c": 11.97, "alpha": 98.31, "beta": 94.59, "gamma": 106.19}, "sites": [["N", "2i", 0.0468, 0.2602, 0.0616], ["N", "2i", 0.3578, 0.5007, 0.2979], ["H", "2i", 0.0015, 0.3222, 0.0357], ["H", "2i", 0.02, 0.1075, 0.7442], ["H", "2i", 0.0484, 0.1451, 0.5444], ["H", "2i", 0.0561, 0.4639, 0.3584], ["H", "2i", 0.0806, 0.6954, 0.5306], ["H", "2i", 0.2478, 0.0039, 0.171], ["H", "2i", 0.2586, 0.3323, 0.9976], ["H", "2i", 0.2605, 0.7703, 0.8846], ["H", "2i", 0.2867, 0.58, 0.6902], ["H", "2i", 0.2903, 0.1094, 0.7164], ["H", "2i", 0.3184, 0.1485, 0.5115], ["H", "2i", 0.3902, 0.1705, 0.065], ["H", "2i", 0.4096, 0.941, 0.7853], ["H", "2i", 0.4206, 0.7444, 0.5798], ["H", "2i", 0.4306, 0.4333, 0.7668], ["Co", "2i", 0.2598, 0.6525, 0.2305], ["C", "2i", 0.0294, 0.0626, 0.1649], ["C", "2i", 0.0288, 0.3061, 0.4545], ["C", "2i", 0.0465, 0.8372, 0.877], ["C", "2i", 0.0671, 0.04, 0.7733], ["C", "2i", 0.1067, 0.2104, 0.5002], ["C", "2i", 0.1101, 0.4014, 0.3886], ["C", "2i", 0.1951, 0.0686, 0.1427], ["C", "2i", 0.2017, 0.264, 0.0402], ["C", "2i", 0.2116, 0.838, 0.8575], ["C", "2i", 0.2274, 0.0407, 0.7564], ["C", "2i", 0.2671, 0.2122, 0.4804], ["C", "2i", 0.2767, 0.4054, 0.3659], ["C", "2i", 0.2806, 0.1679, 0.0802], ["C", "2i", 0.2993, 0.9393, 0.7982], ["C", "2i", 0.3567, 0.3101, 0.4128], ["C", "2i", 0.3975, 0.5866, 0.6756], ["C", "2i", 0.4765, 0.683, 0.6098], ["C", "2i", 0.4854, 0.4978, 0.7207], ["Cl", "2i", 0.0237, 0.4234, 0.8323], ["Cl", "2i", 0.3298, 0.8573, 0.3644], ["Cl", "2i", 0.3887, 0.6806, 0.0727]]}}, "measured": ["Measured at 295 K: a = 8.239 Å, b = 9.493 Å, c = 11.970 Å, α = 98.31°, β = 94.59° and γ = 106.19° (Acta Crystallographica E, 2004; COD 2203058). The relaxed volume is 6.7% smaller. In the measured cell, the relaxed fractional coordinates put every atom but H within 0.11 Å of its measured place, and every H within 0.28 Å. A measured place of H is often rough, above all where it was found with X-rays, which hardly see H and put it too near the atom that it is bonded to."], "notes_on_the_results": {"notes": ["DFT reaches this structure both by itself and after a learned potential has taken the relaxation's first steps. No distortion of lower symmetry was looked for, except any that an order of spins or orbitals brings, so the crystal may be unstable against one.", "The lowest orders that were compared lie within 1 meV per magnetic atom of each other, so in this method the crystal would order only below about 10 K, if at all, unless other pairs of spins couple more strongly.", "Its volume ends 7% smaller than in the measured structure from which it began. The calculation leaves out thermal and zero-point expansion.", "The strongest bonds, judged by their lengths, form separate CoC₉NH₇Cl₃ and C₉H₈N groups, and the shortest contact between those is H–H at 2.23 Å. Between atoms other than H it is N–Cl at 3.23 Å.", "The band gap is indirect, from the zone-boundary point k = (0.5, −0.5, 0.5) to the zone-boundary point k = (0, 0, 0.5). The least direct gap lies at the zone-boundary point k = (0, 0, 0.5). Here k is in the reciprocal axes of the conventional cell."]}, "run_times": {"relaxation_and_ground_state": ["The learned potential PET-OMat, first guess at the structure, which DFT may not use (78 atoms): 24 s on 4 vCPUs (Intel Xeon).", "r²SCAN+rVV10 single point, 23 runs: from 8 s (78 atoms, 8 k-points, light settings) to 37 s (156 atoms, 4 k-points, spin-polarised, light settings) on 16 vCPUs (Intel Xeon), summing to 8.7 min.", "r²SCAN+rVV10 relaxation, 5 runs (78 atoms, spin-polarised): from 26 s (18 k-points, 2 steps) to 2.2 min (60 k-points, 2 steps) on 16 vCPUs (Intel Xeon), summing to 6.4 min.", "r²SCAN+rVV10 single point with band energies, 2 runs (78 atoms, 60 k-points, spin-polarised): 3.1 min (bands at 45 k-points) and 3.6 min (bands at 96 k-points) on 16 vCPUs (Intel Xeon).", "Together these used 5.9 vCPU-hours."]}}